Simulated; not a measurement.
{"formula": "EuNiAtO6", "space_group": "P312", "property": "relaxed structure and formation energy", "method": {"name": "r²SCAN+U (U = 2.4 eV on Ni)", "program": "our DFT code", "known_error": "On oxides and halides with a U in our tests, it missed measured formation enthalpies by 0.03 eV per atom and volumes by 1% on average."}, "notes": ["DFT took every step of the relaxation. No distortion of lower symmetry was looked for, except any that an order of spins or orbitals brings, so the crystal may be unstable against one.", "The values with spin–orbit coupling rest on a further run, with no atom moved and the spins started along c. All the others leave it out. In our tests on six compounds, our DFT code and VASP differed by 0.01 eV per atom on average in the coupling's effect on the formation energy.", "The hull is built from a list of measured and predicted phases of these elements, in the same method. Most of those were relaxed by a learned potential and then loosely by DFT, which in a few left the potential's cell as it was.", "The energies of the metals with a U, and of O₂, F₂ and Cl₂, each have a shift that is fitted to measured formation enthalpies.", "Our list of phases has no other structure of this formula, so none was compared.", "Nearly all the compounds of At from which the hull is built are copies of like elements' compounds, so a missing competing phase is likelier than usual.", "Astatine has no stable isotope, so this crystal is radioactive.", "Beside the open 4f shell of trivalent Ce, Eu or Yb, the gap in r²SCAN+U usually opens at the 4f levels, and was 4 to 8 times too narrow in our tests on five oxides.", "r²SCAN+U can choose the wrong magnetic order, or give one to a crystal that really has none."], "caution": "Some of these results are doubtful; see the notes after them.", "values": {"formation_energy_eV_per_atom": -1.351, "energy_above_hull_meV_per_atom": 46, "band_gap_eV": 0.09, "gap_is_direct": false, "least_direct_gap_eV": 0.25, "density_g_per_cm3": 7.09, "volume_Å3_per_atom": 13.44, "magnetic_order": "ferromagnetic", "kind_of_order_is_decided_in_this_method": true, "net_moment_μB_per_formula_unit": 8.0, "formation_energy_with_spin_orbit_eV_per_atom": -1.275, "band_gap_with_spin_orbit_eV": 0.1, "dimensions_of_bonding": 3, "is_polar": false, "nearest_neighbours_Å": {"At–O": 2.0, "Ni–O": 2.05, "Eu–O": 2.36}, "neighbours": {"Eu": "6 O at 2.36 Å [EuO₆ octahedron]", "Ni": "6 O at 2.05 Å [NiO₆ octahedron, angles 82 to 93°]", "At": "6 O at 2.00 Å", "O": "1 At at 2.00 Å, 1 Ni at 2.05 Å (At–O–Ni 97°) and 1 Eu at 2.36 Å"}, "shortest_distances_of_other_pairs_Å": {"Eu–Ni": 3.95}, "lowest_mixture_of_other_formulas": [{"formula": "EuAt3O9", "space_group": "P2_1/c", "share_of_atoms": 0.481, "formation_energy_eV_per_atom": -1.056, "structure_is_by_analogy": true}, {"formula": "EuNiO3", "space_group": "Pnma", "share_of_atoms": 0.37, "formation_energy_eV_per_atom": -2.151, "structure_is_from": "the Materials Project"}, {"formula": "Ni7O8", "space_group": "Fm-3m", "share_of_atoms": 0.079, "formation_energy_eV_per_atom": -1.166, "structure_is_from": "our own calculations"}, {"formula": "O2", "share_of_atoms": 0.069}], "energy_above_that_mixture_meV_per_atom": 46}, "structure": {"cell": {"a": 5.258, "c": 5.054}, "sites": [["Eu", "1a", 0, 0, 0], ["Ni", "1d", "1/3", "2/3", 0.5], ["At", "1f", "2/3", "1/3", 0.5], ["O", "6l", 0.3632, 0.0065, 0.721]], "relaxed_in": "r²SCAN+U (U = 2.4 eV on Ni)", "before_relaxation": {"source": "a guess, made by putting other elements into another crystal's structure, with its cell estimated from like compounds, by learned potentials and a fit to DFT's volumes", "space_group": "P312", "cell": {"a": 5.241, "c": 4.925}, "sites": [["Eu", "1a", 0, 0, 0], ["Ni", "1d", "1/3", "2/3", 0.5], ["At", "1f", "2/3", "1/3", 0.5], ["O", "6l", 0.3761, 0.0205, 0.7119]]}}, "notes_on_the_results": {"notes": ["Through its 6 O, Eu shares corners with 6 Ni and 6 At. Through its 6 O, Ni shares edges with 3 At, and corners with 6 Eu. Through its 6 O, At shares edges with 3 Ni, and corners with 6 Eu.", "The formation energy is relative to distorted bcc Eu (antiferromagnetic in r²SCAN), Ni's fitted energy, solid At₂ (a calculated form, as the solid has never been made) and O₂'s fitted energy.", "The relaxed crystal is itself among the listed phases, one built by analogy with a form of BaNiIO₆.", "r²SCAN puts Eu's filled 4f levels too high, which narrows the gap of a compound of divalent Eu or closes it, and its volume can be 5% too small. It also binds trivalent Eu too weakly, by about 0.6 eV for each Eu atom beyond its usual error, in our test against measurement. Spin–orbit coupling, left out unless a result names it, is strong in At. In our r²SCAN tests it raised four astatides' formation energies by 0.2 eV per At atom, lowered KAtF₄'s by as much, and narrowed the astatides' gaps by up to 0.9 eV.", "Its Eu has a moment of about 6 μB, which marks it as trivalent, or nearly so. The real trivalent ion has no moment in its ground state, since its orbital moment, which is left out here, cancels its spin. r²SCAN+U also puts its one empty majority-spin 4f level at or just above the Fermi level, which closes any real gap or makes it far too narrow.", "A distortion to a lower symmetry strains the crystal by up to 0.9% and shifts atoms by up to 0.02 Å, which is averaged out in the structure that is given.", "Occupations of the d shells' natural orbitals, out of 1 for each spin, with U = 2.4 eV on Ni: Ni, majority 0.99 × 4, 0.97 and minority 0.99 × 2, 0.98, 0.16 × 2.", "The electrons with a U may settle in several states, and this is the lowest that a search found in this cell.", "The band gap is indirect, from a point near k = (0.37, 0.25, 0.2) to a point near k = (0.4, −0.2, 0.2). Both edges of the gap belong to the majority spin. The least direct gap within one spin lies at a point near k = (0.39, 0.22, 0.06). Here k is in the reciprocal axes of the conventional cell.", "Spin–orbit coupling changes the gap by at most a third, and on average narrows the direct gaps by under a third of the least one, so the bands are taken not to be inverted by it."]}, "run_times": {"relaxation_and_ground_state": ["Our DFT code, r²SCAN+U single point, 17 runs (9 atoms, spin-polarised): from 31 s (324 k-points, light settings) to 1.9 min (240 k-points, light settings) on 4 vCPUs, summing to 17 min.", "Our DFT code, r²SCAN+U single point, 15 runs (spin-polarised): from 23 s (18 atoms, 162 k-points, light settings) to 12 min (36 atoms, 96 k-points) on 16 vCPUs, summing to 32 min.", "Our DFT code, r²SCAN+U search for the lowest filling of the orbitals, 2 runs (9 atoms, 3×3×3 k-mesh, spin-polarised, light settings): 31 to 76 s each on 4 vCPUs (Intel Xeon).", "Our DFT code, r²SCAN+U relaxation, 6 runs (spin-polarised): from 53 s (9 atoms, 300 k-points, 2 steps) to 16 min (36 atoms, 45 k-points, 10 steps) on 16 vCPUs, summing to 37 min.", "Our DFT code, r²SCAN+U single point with band energies, 3 runs (9 atoms, 300 k-points, spin-polarised): from 41 s (bands at 17 k-points) to 58 s (bands at 275 k-points) on 16 vCPUs (AMD EPYC), summing to 2.4 min.", "Our DFT code, r²SCAN+U single point with band energies (9 atoms, 90 k-points, bands at 21 k-points, spin-polarised): 2.2 min on 4 vCPUs (Intel Xeon).", "Our DFT code, r²SCAN+U+SOC single point with band energies, 2 runs (9 atoms, 90 k-points): 53 s (bands at 21 k-points) and 4.2 min (with a search for the band edges over many further k-points) on 16 vCPUs.", "Together these used 22 vCPU-hours."]}}